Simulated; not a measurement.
{"formula": "RbCo2ScCl8", "space_group": "C2/m", "property": "refractive index and optical absorption", "method": {"name": "r²SCAN+U+rVV10 by independent particles, moved to HSE06's gap, without excitons, local fields, phonons or spin–orbit coupling", "program": "dft", "known_error": "We have no test on magnets, and in our tests on 54 other crystals with direct gaps over 1.2 eV, it missed the refractive index measured below the gap by 3% on average."}, "notes": ["In a magnet one shift for all transitions is crude, and those within an ion's own shell, which colour many such crystals, are missing.", "The onsets share the error of HSE06's gap. In our tests on 44 magnetic insulators of 3d metals, HSE06 missed the measured gap, mostly an edge of absorption, by 0.7 eV on average, and was usually too wide.", "Coordinates of k are in the reciprocal axes of the conventional cell.", "The remaining notes are on the crystal's structure and ground state.", "In our tests on five chlorides and bromides, the gap in r²SCAN with a U was up to 1.5 eV too narrow.", "r²SCAN+U+rVV10 can choose the wrong magnetic order, or give one to a crystal that really has none."], "values": {"refractive_index_at_long_wavelengths": 1.75, "electronic_permittivity": 3.05, "refractive_index_at_589_nm": 1.78, "refractive_index_at_589_nm_by_polarisation": {"along b": 1.77, "at 35° from a": 1.78, "at 25° from c": 1.81}, "birefringence_at_long_wavelengths": 0.035, "birefringence_at_589_nm": 0.039, "abbe_number": 29, "onset_of_direct_absorption_at_1_per_μm_eV": 4.28, "onset_above_band_gap_eV": 0.06, "onset_of_direct_absorption_at_10_per_μm_eV": 4.68, "direct_absorption_at_589_nm_per_μm": 0, "efficiency_of_an_ideal_solar_cell_0.5_μm_thick_by_direct_absorption_percent": 0.0}, "structure": {"cell": {"a": 10.15, "b": 7.045, "c": 9.146, "beta": 99.4}, "sites": [["Rb", "2a", 0, 0, 0], ["Co", "4i", 0.3909, 0, 0.7117], ["Sc", "2c", 0, 0, 0.5], ["Cl", "4i", 0.2419, 0, 0.4934], ["Cl", "4i", 0.3185, 0, 0.9263], ["Cl", "8j", 0.0336, 0.246, 0.6996]], "relaxed_in": "r²SCAN+U+rVV10 (U = 2.3 eV on Co)", "starting_structure": "a calculated one from the Alexandria database"}, "ground_state": {"method": "r²SCAN+U+rVV10", "program": "dft", "energy_above_hull_meV_per_atom": 81, "magnetic_order": "antiferromagnetic"}, "notes_on_the_results": {"notes": ["Every transition is moved up by 1.06 eV, which makes the least direct gap 4.24 eV, as in HSE06. The band gap in HSE06 is 4.21 eV, and without phonons nothing is absorbed between the two.", "The transition across r²SCAN+U+rVV10's least direct gap, at the zone-boundary point k = (1, 0, 0), is weak: its Kane energy 2|p|²/m is 0.02 eV, as a mean over polarisations. No transition at that point up to 3.0 eV higher has a mean Kane energy of 1 eV.", "The polarisations' onsets lie close together: their spread, from where one reaches 1 per μm to where all do, is 0.06 eV.", "Up to 11 eV, the mean ε₂, smoothed by 0.1 eV, has peaks of 2.1 at 6.3 eV and 2.4 at 8.1 eV."]}, "run_times": {"this_property": ["HSE06 single point with band energies (12 atoms, 18 k-points, bands at 6 k-points, spin-polarised): 59 s on 16 vCPUs (Intel Xeon).", "r²SCAN+U+rVV10 single point with independent-particle optics (12 atoms, 120 k-points, 60-point k-mesh for the optics, 129 bands, k·p interpolation between the k-points, spin-polarised): 2.3 min on 16 vCPUs (Intel Xeon).", "r²SCAN+U+rVV10 single point with independent-particle optics (12 atoms, 120 k-points, 1 k-point for the optics, 41 empty bands, spin-polarised): 89 s on 16 vCPUs (Intel Xeon).", "Together these used 77 vCPU-minutes."]}}